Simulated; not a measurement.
{"fragment": "Al(acac)", "formula": "AlC5H7O2", "abbreviations": {"acac": "acetylacetonate, C5H7O2"}, "face": "Mo(111)", "about": "Part of a network of reactions for the thermal atomic layer deposition of Mo on itself. The slab was cut from the crystal at rev-vdW-DF2's lattice (a = 3.149 Å), and is 9.7 Å thick, with its lowest 50% of atoms held. In rev-vdW-DF2 its surface energy is 8% above that of the lowest face that was tried, (110). In rev-vdW-DF2's tests of this slab with Cl, CO and an adatom, a finer k-mesh than the energies' moved an energy of adsorption by up to 0.03 eV (1.5%), a wider cell (where the site was the same) by 0.010 eV (0.6%), and more held layers by 0.06 eV (3.7%), where the percentages are of those energies' mean size.", "method": "Plane-wave PAW DFT. rev-vdW-DF2 made the structures and vibrations, from starts that learned potentials proposed, and r²SCAN+rVV10, optB88-vdW and RPBE are single points on those structures. optB88-vdW is close kin to rev-vdW-DF2, so their agreement shows little, and RPBE has no dispersion, so it binds large fragments too weakly. A star marks what is adsorbed. Each fragment is alone in its cell on a clean face, where a film that grows is crowded and rough. Energies are electronic, with no zero-point energy unless they say so. The slab is Mo84, with its lowest 42 atoms held, in a cell of 1.20 nm² by 27.5 Å, with a dipole correction. Its k-mesh is 2×2 shifted for structures and 3×3 shifted for energies, which are extrapolated from a Gaussian smearing of 0.2 eV. Each energy had a search for lower electronic states. rev-vdW-DF2's also tested for a magnet, and the other methods have spin only where it found one. Free molecules and solids were relaxed in rev-vdW-DF2 too, in cells and meshes of their own, and each method has one cutoff for them and the slab. Atoms count as bonded within 1.22 times the sum of their covalent radii plus 0.1 Å, and hollows of different stacking aren't told apart. Wavenumbers are with the slab held still, so by the reduced mass the stretch of a bond to one of its atoms is too low, by up to about half where that atom is much the lighter.", "search": "The learned potential PET-MAD relaxed 112 starts, which were made by docking it at random sites. It then tried 96 changes to the lowest. Another learned potential relaxed 144 more starts. DFT relaxed 3 of the proposed structures.", "known_errors": ["Against 9 binding energies of H, O and small molecules on Ru, Rh and Ir, derived from measurements, the mean absolute error was 0.33 eV (29% of the mean size) in rev-vdW-DF2, 0.49 (43%) in r²SCAN+rVV10, 0.33 (29%) in optB88-vdW and 0.29 (25%) in RPBE. In rev-vdW-DF2, all of them were too strong. RPBE's error is mostly that of NH₃ and two alkanes, which it binds too weakly or not at all. In rev-vdW-DF2, 7 differences between them of over 0.2 eV (0.61 on average) were 25% off, and 100% had the right sign. So rev-vdW-DF2 missed our pass mark (0.2 eV and 25%, with differences under 50% off and 85% right in sign). Trends between faces are barely tested. No measured case had a halogen, a precursor or a large ligand, or was on Mo or a compound.", "In all 26 whole reactions that were checked against tabulated enthalpies (of metal halides, carbonyls and RuO₄), all four methods put the way from the gaseous precursor to the film too far uphill, by a mean 1.6 to 1.9 eV a molecule (47% to 57% of the mean size). Their spread doesn't show this error, and how it's shared among the steps is unknown.", "A random 75 early fragments were searched again, about three times as hard and from another seed. In rev-vdW-DF2 that found a state over 0.1 eV lower (3% of a mean formation energy) in 6 of them, by at most 0.8 eV. The larger ones among them had had about 50 to 65 starts on PET-MAD, where later ones have 112."], "first_starts_that_became_something_else_on_PET-MAD": {"Al(CH3C(O)CC(CH3)O)* + H*": 4, "Al* + acac*": 1, "AlH(CH3C(O)CC(CH3)O)*": 1}, "formation_energy_eV": {"reaction": "Al(solid) + 5 CH4(g) + 2 H2O(g) → Al(acac)* + 8.5 H2(g)", "rev-vdW-DF2": 0.99, "r²SCAN+rVV10": 1.31, "optB88-vdW": 0.85, "RPBE": 3.57, "range": "2.72 eV, 162% of their mean size (0.46 eV without RPBE)", "signs": "agree"}, "in_rev-vdW-DF2": {"bonded": "Al to 6 Mo; C to 2 Mo (×2); O to 1 Mo (×2); C to 1 Mo", "bonds_to_the_slab_Å": {"Al1–Mo(s)": [2.66, 2.76, 2.9, 2.96, 3.05, 3.12], "C6–Mo(s)": [2.34, 2.44], "O7–Mo(s)": [2.15], "C8–Mo(s)": [2.45, 2.56], "C10–Mo(s)": [2.19], "O15–Mo(s)": [2.24]}, "own_bonds_Å": {"C2–C6": 1.52, "Al1–O7": 1.88, "C6–O7": 1.43, "C6–C8": 1.49, "C8–C10": 1.44, "C10–C11": 1.5, "Al1–O15": 1.87, "C10–O15": 1.38}, "bader_charge_e": -0.66, "bader_charges_e": {"Al1": 1.39, "C2": 0.03, "C6": 0.18, "O7": -1.24, "C8": -0.22, "C10": 0.36, "C11": 0.04, "O15": -1.27}, "work_function_eV": {"clean": 4.27, "with_it": 3.95}, "d_band_centre_of_the_bonded_atoms_when_clean_eV": -0.17, "largest_move_of_a_slab_atom_Å": 0.2, "wavenumbers_cm-1": "79 108 109 132 168 187 210 222 242 249 278 325 335 361 394 415 480 559 580 654 744 798 868 919 980 1002 1010 1054 1133 1172 1244 1347 1354 1370 1389 1411 1412 1432 2879 2898 2905 2947 2952 2985 3027", "poses_and_their_eV_above_it_on_the_structures_mesh": [["Al to 6 Mo; C to 2 Mo (×2); O to 1 Mo (×2); C to 1 Mo", 0.0], ["Al to 6 Mo; C to 1 Mo; C to 2 Mo; O to 1 Mo", 0.44]], "structure_Å": "Al1 0.00 0.00 1.21; C2 2.77 -2.79 2.50; H3 2.54 -2.72 3.58; H4 3.73 -2.27 2.32; H5 2.94 -3.84 2.23; C6 1.64 -2.18 1.69; O7 1.52 -0.78 1.97; C8 0.38 -2.96 1.73; H9 0.54 -4.04 1.96; C10 -0.88 -2.50 2.25; C11 -1.70 -3.25 3.26; H12 -2.76 -2.98 3.18; H13 -1.36 -3.00 4.29; H14 -1.59 -4.33 3.12; O15 -1.16 -1.16 2.10; Mo(s) 0.15 -0.24 -1.54; Mo(s) -2.36 0.27 -0.70; Mo(s) 1.82 1.70 -0.68; Mo(s) -0.70 2.26 -0.01; Mo(s) 2.66 -0.74 0.14; Mo(s) -1.52 -2.25 0.18; Mo(s) 0.99 -2.63 -0.62"}, "run_times": ["a search for a fragment's poses with the learned potential PET-MAD (99 atoms): 1,917 s on 16 vCPUs (Intel Xeon).", "relaxations with a learned potential, and not DFT (99 atoms): 22 s on one shared H100.", "rev-vdW-DF2 relaxation of a slab, 4 runs (84 to 99 atoms): 71 to 501 s each on 16 vCPUs (Intel Xeon).", "rev-vdW-DF2 single point on a slab, with a search for lower electronic states, 3 runs (84 to 99 atoms): 73 to 595 s each on 16 vCPUs (AMD EPYC, Intel Xeon).", "r²SCAN+rVV10 single point on a slab, with a search for lower electronic states, 2 runs (84 to 99 atoms): 220 to 588 s each on 16 vCPUs (AMD EPYC, Intel Xeon).", "optB88-vdW single point on a slab, with a search for lower electronic states, 2 runs (84 to 99 atoms): 70 to 125 s each on 16 vCPUs (AMD EPYC, Intel Xeon).", "RPBE single point on a slab, with a search for lower electronic states, 2 runs (84 to 99 atoms): 80 to 88 s each on 16 vCPUs (AMD EPYC).", "rev-vdW-DF2 force constants of an adsorbate by finite differences in the DFT code, 3 runs (99 atoms): 666 to 2,687 s each on 16 vCPUs (AMD EPYC, Intel Xeon)."]}